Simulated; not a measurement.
{"formula": "YCrAl5", "space_group": "P4/mmm", "property": "optical response and colour of a metal", "method": {"name": "r²SCAN", "program": "dft", "known_error": "In our tests on 21 metals, its reflectance near 633 nm missed the measured one by 4 percentage points in the median, but by 19 to 28 in copper, TiN and AuAl₂, and in an earlier test by 38 in VN."}, "notes": ["The spectrum is that of independent particles, without local fields or spin–orbit coupling. The free electrons' damping isn't calculated, but taken as 0.1 eV. The transitions between bands are smeared by 0.1 eV, and their lifetimes, which would smooth peaks and dips, are left out.", "A reflectance is a flat surface's at normal incidence, and the colour is that of its mirror reflection in daylight. They and ε are means over polarisations. The film is free-standing and has that mean ε, and the sunlight is AM1.5G. The sphere is far smaller than the wavelength, and a value for a range is a mean over photon energy. The dip is the lowest clear local minimum from 390 to 750 nm, and its place is only rough.", "These are the figures of the magnetic order that is given, and can change much with that order. The plasma energy and colour can be far off if the moments are false.", "The lowest plasmon is taken as the first energy at which ε₁ rises through zero with an ε₂ under 2, or under 5 if that zero is sharp. The strongest peak of energy loss can lie far higher. Over 8 eV ε₁ often grazes zero, so the plasmon can be many eV wide, and another zero could have counted. Its energy hasn't been tested against measurement.", "The remaining notes are on the crystal's structure and ground state.", "r²SCAN puts the magnetic metals Cr, Fe and Co too low in energy beside many of their compounds, so one that has been made can seem unstable, most of all where that element is among its competing phases.", "r²SCAN can give a metal moments that are too large, or that the real one lacks, and can choose the wrong order."], "structure": {"cell": {"a": 4.32, "c": 6.968}, "sites": [["Y", "1a", 0, 0, 0], ["Cr", "1b", 0, 0, 0.5], ["Al", "1c", 0.5, 0.5, 0], ["Al", "4i", 0, 0.5, 0.3017]], "relaxed_in": "r²SCAN", "starting_structure": "a calculated one from the Alexandria database"}, "values": {"unscreened_plasma_energy_of_free_electrons_eV": 5.03, "least_unscreened_plasma_energy_over_polarisations_eV": 4.69, "polarisation_of_plasmon_and_onset": "along c", "lowest_plasmon_eV": 15.49, "interband_onset_eV": null, "reflectance_percent": {"450 nm": 52, "550 nm": 51, "633 nm": 52, "650 nm": 53}, "permittivity_at_633_nm": {"ε1": 1.1, "ε2": 20}, "dip_in_reflectance": {"wavelength_nm": 500, "reflectance_percent": 49}, "interband_ε2": {"0.5 eV": 26, "0.75 eV": 23, "1 eV": 17, "1.25 eV": 18, "1.5 eV": 21, "2 eV": 19, "3 eV": 19, "5 eV": 9.3}, "colour_CIELAB": {"L*": 77, "a*": 2, "b*": -1, "C*": 2}, "sunlight_absorbed_by_an_opaque_piece_percent": 44, "daylight_through_a_10_nm_film_percent": 24, "width_of_hyperbolic_range_eV": 0.0, "absorption_of_a_small_sphere_in_water_um2_per_um3": {"400 to 700 nm": 13, "700 to 1350 nm": 6.3}, "mean_interband_ε2_from_800_to_2500_nm": 21}, "ground_state": {"method": "r²SCAN", "program": "dft", "energy_above_hull_meV_per_atom": 115, "magnetic_order": "ferromagnetic"}, "notes_on_the_results": {"notes": ["The free electrons' plasma energy is 5.03 eV (4.7 across c and 5.7 along c). The plasmon is given for light polarised along c, where the crystal conducts best. That polarisation's ε₁ first rises through zero at 1.36 eV, but with an ε₂ of 21 that is too damped to count as a plasmon. The lowest zero that is sharp, or has little loss, is the plasmon at 15.49 eV.", "Up to 8 eV, the mean ε₂ of the transitions between bands has a local peak of 22 at 1.6 eV. For light polarised along c, the ε₂ of the transitions between bands is already over 1 at 0.3 eV, the lowest energy that is looked at, so no onset is given. A clear window, in which it stays under 1 just above the plasmon, is looked for only where the plasmon lies under 5 eV.", "At 633 nm, by axis, ε is 2.3 + 19i across c and −1.2 + 21i along c. Depending on the polarisation, it reflects 51% across c and 56% along c, a contrast of 5 points.", "The absorption of a small sphere of it in water has no strong, clear peak between 0.5 and 5 eV, but rises to 57 μm² per μm³ by 5 eV. The sphere's plasmon needs ε₁ near −3.5 and a small ε₂.", "From 1.81 eV to 2.33 eV, ε₁ is negative for one polarisation and positive for another, and that is the widest of several such stretches. But to count as hyperbolic it has to be larger in size than ε₂ in both, and no such range is 0.05 eV wide. Within that stretch it comes nearest at 2.20 eV, where ε is 3.3 + 18i across c and −2.0 + 19i along c."]}, "run_times": {"this_property": ["r²SCAN single point with independent-particle optics (7 atoms, 768 k-points, 384-point k-mesh for the optics, 72 bands, k·p interpolation between the k-points, spin-polarised): 2.7 min on 4 vCPUs (Intel Xeon)."]}}